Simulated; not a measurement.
{"formula": "Ba2Ag7Zn2", "space_group": "C2/m", "property": "Bader charges", "method": {"name": "r²SCAN, with Bader's analysis of the density", "program": "our DFT code", "known_error": "In our tests on over 100 crystals, our DFT code's and VASP's mean charges of an element differed by 0.01 e in the median, and by about 0.3 e at most, in perchlorates, where our DFT code's match a calculation with all the electrons."}, "notes": ["A Bader charge is not an oxidation state: in a salt it's usually smaller, and in an alloy it also counts how the atoms share the space.", "Our own script averages the atoms' charges, and gives any maximum of the density on a bond between two like atoms of a non-metal or metalloid to those atoms.", "Electrons between the atoms, as in an electride, count as an atom's unless the density has a maximum there."], "values": {"mean_charges_e": {"Ba": 1.27, "Ag": -0.39, "Zn": 0.08}, "mean_basin_volumes_Å3": {"Ba": 28.9, "Ag": 24.1, "Zn": 18.7}}, "structure": {"cell": {"a": 11.704, "b": 8.906, "c": 5.636, "beta": 115.96}, "sites": [["Ba", "4g", 0, 0.2658, 0], ["Ag", "2c", 0, 0, 0.5], ["Ag", "4i", 0.2334, 0, 0.9896], ["Ag", "8j", 0.1819, 0.2548, 0.6648], ["Zn", "4i", 0.2272, 0, 0.4708]], "relaxed_in": "r²SCAN", "starting_structure": "a calculated one from the Alexandria database"}, "ground_state": {"method": "r²SCAN", "program": "our DFT code", "energy_above_hull_meV_per_atom": 83, "magnetic_order": "none"}, "run_times": {"this_property": ["Our DFT code, r²SCAN single point with Bader charges (11 atoms, 320 k-points): 35 s on 16 vCPUs (Intel Xeon)."]}}